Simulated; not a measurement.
{"formula": "Hf5Al3N", "space_group": "P6_3/mcm", "property": "dilute substitutional solute", "of": {"solute": "Sn"}, "method": {"name": "r²SCAN supercell, relaxed in a fixed cell and corrected for its strain", "program": "dft", "known_error": "In pure non-magnetic metals, plain r²SCAN missed 22 measured heats of solution by 0.13 eV on average and up to 0.5, 32 changes of volume by 0.6 Å³ and up to 3.8, with transition metals' the worst, and 18 bindings with a vacancy by 0.07 eV and up to 0.2, and all three heats at saturation were 0.3 to 0.7 eV too high; no compound was checked."}, "notes": ["One atom of Sn took the place of one of Al or Hf or N in a supercell of 54 atoms that repeats every 9.8 Å, and the atoms were relaxed in the fixed cell. Each of four unlike sites was calculated.", "An element's sites are numbered in the order in which the structure lists them.", "The values leave out spin–orbit coupling."], "caution": "Some of these results are doubtful; see the notes after them.", "values": {"replaces": "Al", "heat_of_solution_from_its_element_eV": -0.92, "chemical_potential_of_the_replaced_atom_for_that_heat_from_its_element_eV": -0.67, "heat_of_solution_at_saturation_eV": -0.17, "change_of_volume_Å3_per_solute_atom": 4.3}, "structure": {"cell": {"a": 8.053, "c": 5.651}, "sites": [["Hf", "4d", "1/3", "2/3", 0], ["Hf", "6g", 0.225, 0, 0.25], ["Al", "6g", 0.5962, 0, 0.25], ["N", "2b", 0, 0, 0]], "relaxed_in": "r²SCAN", "starting_structure": "a calculated one from the Materials Project"}, "ground_state": {"method": "r²SCAN", "program": "dft", "energy_above_hull_meV_per_atom": 50, "magnetic_order": "none"}, "notes_on_the_results": {"notes": ["Its heat of solution on Al is −0.92 eV, counted from grey Sn (space group Fd-3m), so dissolving it gives off heat. By these energies the host lies above a mixture of other phases, and so can't grow in equilibrium. The conditions that those would set stand in for its growth, with a chemical potential, counted from the element at 0 K, of −0.67 eV for Al. The heat would be 0.33 eV on Hf1, 1.71 eV on N and 2.39 eV on Hf2. At saturation the heat on Al is −0.17 eV, with chemical potentials, counted from the elements at 0 K, of −0.75 eV for Sn and −0.67 eV for Al, in equilibrium with solid Hf₆Al₇ from Alexandria, solid Hf₄Al₃ from the Materials Project and solid Hf₅AlSn₂ from our own calculations. That heat depends on how stable solid Hf₆Al₇ and solid Hf₅AlSn₂ really are, for which only a predicted structure was used. With little or no cost even then, it may dissolve far beyond the dilute limit, or form a compound that isn't listed. The host lies 50 meV per atom above its competing phases of other formulas, and is taken as level with them for the chemical potentials, which is a convention: setting them by the host and some of those phases could move a heat by many times that much. r²SCAN puts grey tin about 0.1 eV too low beside the metal, which raises a heat that is counted from it.", "With the Sn on Al, relaxing moves the nearest atoms: 9 Hf by 0.06 Å outwards on average; 2 Al by under 0.01 Å. The Sn stays on the site, and as nearest neighbours has 9 Hf at 2.88 to 3.21 Å and 2 Al at 3.22 Å. By the cell's stress and the host's bulk modulus, each atom of Sn would swell the crystal by 4.3 Å³, or 24% of a mean atom's volume. This state has no moments, and no run started with one on the solute.", "On Hf1 the Sn would change the volume by −1.2 Å³, and has 2 Hf at 2.81 Å and 6 Al at 2.84 to 2.90 Å. On Hf2 it would change the volume by +4.5 Å³, and has 4 Al at 2.70 to 3.13 Å, 2 N at 2.85 to 2.97 Å and 4 Hf at 3.16 to 3.22 Å.", "With the Sn on N, a check fails. Of the 27 atoms over 5.0 Å away, it moves 1 by more than the 0.5 Å that is allowed. The largest such move is Al's 0.50 Å, so the supercell may be too small for it, or the crystal unstable. That bears only on a much dearer site's figure.", "No site between the atoms was calculated. Each cell was relaxed again after the Sn had been pushed 0.3 Å off its place, so that no symmetry could hold it. That lowered the cell's energy by 0.02 eV for the lone Sn on Hf1 and 0.28 eV for the lone Sn on N, and the results above are for those forms. A lower form may still have been missed. Zero-point motion and the entropy of vibrations are left out."]}, "run_times": {"this_property": ["Choice of a supercell: 2 s on 16 vCPUs (AMD EPYC).", "r²SCAN single point (18 atoms, 525 k-points): 2.4 min on 16 vCPUs (AMD EPYC).", "r²SCAN single point, 14 runs: from 76 s to 7.1 min (both of those: 54 atoms, 175 k-points) on 16 vCPUs (AMD EPYC), summing to 65 min.", "r²SCAN relaxation in a fixed cell, 15 runs (54 atoms, 3×3×3 k-mesh): from 29 s (5 steps) to 2.9 min (7 steps) on 16 vCPUs (AMD EPYC), summing to 25 min.", "Together these used 25 vCPU-hours.", "Its runs, timed or not, include those on the perfect crystal, but not any shared ones behind its elements' energies and its competing phases."]}}